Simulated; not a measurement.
{"formula": "SrCoF5", "space_group": "C2/c", "property": "magnetic ordering temperature, exchange couplings and magnons", "method": {"name": "r²SCAN+U (U = 2.3 eV on Co) fit to collinear orders' energies, with a classical Monte Carlo", "program": "The DFT code and UppASD 6.0.2", "known_error": "On oxides and fluorides with a U it was mostly too low, and came within a quarter of the measured ordering temperature for 7 of 9 in our first test but only 1 of 11 in a second, where it gave 0.1 to 2 times the measured one, and it was far too high for a ferromagnetic iodide."}, "notes": ["These values belong to the calculated collinear order, which may well not be the real one, and another order would have others.", "The couplings are from the energies of collinear orders, with the relaxed crystal held. 16 runs were made, in cells of up to 28 atoms. The k-meshes have 24 to 48 points.", "The Curie–Weiss temperature is much rougher than an ordering temperature, and can have the wrong sign where couplings compete.", "A coupling's neighbours are the number of such pairs that an atom of its first site has, on average.", "With the same couplings, quantum spins S would have mean-field and Curie–Weiss temperatures (S + 1)/S times as large as these classical ones.", "With a U the couplings and magnons may still be too strong. Classical spins order too low, which can hide that in the temperature.", "The remaining notes are on the crystal's structure and ground state.", "In our tests on five chlorides and bromides, the gap in r²SCAN with a U was up to 1.5 eV too narrow. We have tested no fluoride, whose gap may be several eV too narrow.", "r²SCAN+U can choose the wrong magnetic order, or give one to a crystal that really has none."], "caution": "Some of these results are doubtful; see the notes after them.", "structure": {"cell": {"a": 9.311, "b": 6.69, "c": 7.828, "beta": 114.82}, "sites": [["Sr", "4e", 0, 0.4514, 0.25], ["Co", "4a", 0, 0, 0], ["F", "4e", 0, 0.0664, 0.25], ["F", "8f", 0.0124, 0.2887, 0.9728], ["F", "8f", 0.2151, 0.0189, 0.6098]], "relaxed_in": "r²SCAN+U (U = 2.3 eV on Co)", "starting_structure": "a calculated one from the Alexandria database"}, "values": {"neel_temperature_K": null, "mean_field_temperature_K": 138, "curie_weiss_temperature_K": -143, "model_keeps_the_order": true, "magnon_bandwidth_meV": 18, "fastest_magnon_speed_km_per_s": 11, "mean_spins_with_what_they_induce_μB": {"Co": 4.0}, "chief_couplings": [{"pair": "Co–Co", "distance_Å": 3.91, "neighbours": 2, "spins": "opposed", "J_meV": -17.9}, {"pair": "Co–Co", "distance_Å": 5.73, "neighbours": 8, "spins": "half opposed", "J_meV": -0.01}, {"pair": "Co–Co", "distance_Å": 6.69, "neighbours": 2, "spins": "parallel", "J_meV": -0.21}, {"pair": "Co–Co", "distance_Å": 7.75, "neighbours": 4, "spins": "opposed", "J_meV": -0.11}, {"pair": "Co–Co", "distance_Å": 7.83, "neighbours": 2, "spins": "parallel", "J_meV": -0.07}]}, "ground_state": {"method": "r²SCAN+U", "program": "dft", "energy_above_hull_meV_per_atom": 0, "magnetic_order": "antiferromagnetic"}, "notes_on_the_results": {"notes": ["They are fitted to E = −Σ J e·e over pairs of unit vectors, so a positive J favours parallel spins. There are 7 couplings, out to 7.8 Å, which take in those of longer bonds. The fit misses the energies by 0.00 meV per spin, where those energies span 36 meV per spin.", "All of one atom's couplings add up to: Co +35.6 meV. In such a sum each counts as positive where it favours this order. In the model, parallel spins lie 36 meV per spin above this order, with the structure held.", "This order isn't quite stable in the model, but cooling it in UppASD finds nothing that is lower by a thousandth of its energy.", "In a classical Monte Carlo (UppASD) it orders at 3.9 K, against 138 K in mean field. Its couplings of over a twentieth of the strongest join the spins only into chains. The Monte Carlo's figure then rests on what little holds the order together, and on the shape of the sample that was simulated, so it isn't given as a value. Whether and where the real crystal orders would also depend on quantum fluctuations and on the anisotropy, which is left out.", "The magnons are from linear spin-wave theory without anisotropy. The long waves' speed in the slowest direction couldn't be settled.", "The remaining notes are on the crystal's structure and ground state.", "Learned potentials relaxed some other structures of this formula and put them higher, and DFT didn't calculate them, so one may still be lower."]}, "run_times": {"this_property": ["r²SCAN+U single point, 2 runs (14 atoms, 48 k-points, spin-polarised): 18 to 19 s each on 4 vCPUs (AMD EPYC).", "r²SCAN+U single point, 14 runs (28 atoms, spin-polarised): from 10 s (24 k-points) to 19 s (30 k-points) on 16 vCPUs (AMD EPYC), summing to 3.6 min.", "UppASD, classical Heisenberg Monte Carlo temperature scan with the model's ground state and spin waves (2 spins and 18 couplings per cell, supercells of some thousands of spins): 21 s on 16 vCPUs (Intel Xeon).", "Together these used 66 vCPU-minutes."]}}